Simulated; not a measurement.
{"formula": "BaNiPdGa", "space_group": "R3m", "property": "optical response and colour of a metal", "method": {"name": "r²SCAN", "program": "dft", "known_error": "In our tests on 21 metals, its reflectance near 633 nm missed the measured one by 4 percentage points in the median, but by 19 to 28 in copper, TiN and AuAl₂, and in an earlier test by 38 in VN."}, "notes": ["The spectrum is that of independent particles, without local fields or spin–orbit coupling. The free electrons' damping isn't calculated, but taken as 0.1 eV. The transitions between bands are smeared by 0.1 eV, and their lifetimes, which would smooth peaks and dips, are left out.", "A reflectance is a flat surface's at normal incidence, and the colour is that of its mirror reflection in daylight. They and ε are means over polarisations. The film is free-standing and has that mean ε, and the sunlight is AM1.5G. The sphere is far smaller than the wavelength, and a value for a range is a mean over photon energy.", "The lowest plasmon is taken as the first energy at which ε₁ rises through zero with an ε₂ under 2, or under 5 if that zero is sharp. The strongest peak of energy loss can lie far higher. Over 8 eV ε₁ often grazes zero, so the plasmon can be many eV wide, and another zero could have counted. Its energy hasn't been tested against measurement."], "structure": {"cell": {"a": 4.315, "c": 16.652}, "sites": [["Ba", "3a", 0, 0, 0], ["Ni", "3a", 0, 0, 0.1868], ["Pd", "3a", 0, 0, 0.8086], ["Ga", "3a", 0, 0, 0.5044]], "relaxed_in": "r²SCAN", "starting_structure": "a calculated one from the Open Quantum Materials Database"}, "values": {"unscreened_plasma_energy_of_free_electrons_eV": 4.26, "least_unscreened_plasma_energy_over_polarisations_eV": 1.94, "polarisation_of_plasmon_and_onset": "across c", "lowest_plasmon_eV": 9.79, "interband_onset_eV": null, "reflectance_percent": {"450 nm": 52, "550 nm": 51, "633 nm": 54, "650 nm": 54}, "permittivity_at_633_nm": {"ε1": -4.0, "ε2": 12}, "interband_ε2": {"0.5 eV": 74, "0.75 eV": 29, "1 eV": 14, "1.25 eV": 13, "1.5 eV": 14, "2 eV": 11, "3 eV": 6.4, "5 eV": 4.4}, "plasmonic_quality_−ε1/ε2_at_633_nm": 0.34, "colour_CIELAB": {"L*": 77, "a*": 0, "b*": 1, "C*": 1}, "sunlight_absorbed_by_an_opaque_piece_percent": 41, "daylight_through_a_10_nm_film_percent": 38, "width_of_hyperbolic_range_eV": 0.0, "absorption_of_a_small_sphere_in_water_um2_per_um3": {"400 to 700 nm": 25, "700 to 1350 nm": 7.1}, "mean_interband_ε2_from_800_to_2500_nm": 24}, "ground_state": {"method": "r²SCAN", "program": "dft", "energy_above_hull_meV_per_atom": 53, "magnetic_order": "none"}, "notes_on_the_results": {"notes": ["The free electrons' plasma energy is 4.26 eV (5.0 across c and 1.9 along c). The plasmon is given for light polarised across c, where the crystal conducts best. That polarisation's ε₁ first rises through zero at 4.57 eV, but with an ε₂ of 3.6 that is too damped to count as a plasmon. With such a loss a zero counts only if its width is under a fifth of its energy, and this one's width is 2.12 eV. The lowest zero that is sharp, or has little loss, is the plasmon at 9.79 eV.", "For light polarised across c, the ε₂ of the transitions between bands is already over 1 at 0.3 eV, the lowest energy that is looked at, so no onset is given. A clear window, in which it stays under 1 just above the plasmon, is looked for only where the plasmon lies under 5 eV.", "At 633 nm, by axis, ε is −8.4 + 13i across c and 4.6 + 9.8i along c. Depending on the polarisation, it reflects 63% across c and 36% along c, a contrast of 27 points.", "Between 0.5 and 5 eV, a small sphere of it in water absorbs with its most prominent peak at 4.12 eV, where its cross-section for each volume is 87 μm² per μm³ and ε is −1.9 + 3.5i for the polarisation that absorbs most. The sphere's plasmon needs ε₁ near −3.5 and a small ε₂.", "From 1.14 eV to 3.90 eV, ε₁ is negative for one polarisation and positive for another, and that is the widest of several such stretches. But to count as hyperbolic it has to be larger in size than ε₂ in both, and no such range is 0.05 eV wide. Within that stretch it comes nearest at 1.64 eV, where ε is −10 + 16i across c and 5.3 + 10i along c."]}, "run_times": {"this_property": ["r²SCAN single point with independent-particle optics (4 atoms, 700 k-points, 175-point k-mesh for the optics, 71 bands, k·p interpolation between the k-points): 47 s on 4 vCPUs (AMD EPYC)."]}}